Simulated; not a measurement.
{"formula": "MgO", "space_group": "Fm-3m", "property": "Seebeck coefficient against doping and temperature", "of": {"carriers": "electrons"}, "method": {"name": "Boltzmann equation at a constant relaxation time, on HSE06's bands with spin–orbit coupling, as our own script fitted them to its levels and r²SCAN's", "program": "The DFT code and BoltzTraP2 26.3.1", "known_error": "In our only tests with gaps over 1 eV in r²SCAN, on three oxides and TiCoSb, whose gaps reach 2.2 eV, it fell short of all 14 measured coefficients, typically by a third."}, "notes": ["BoltzTraP2 interpolated the bands from 113 k-points that symmetry leaves distinct, and misses further points near the edges by about 1 meV.", "Each mass is that of one parabolic band with as many electrons and the same conductivity or Seebeck coefficient.", "While one sign of carrier conducts, the coefficient depends on how the relaxation time changes with energy, and not on its length. The second set of values has scattering in proportion to the density of states, which in doped crystals missed measurements by more, nearly always falling short, and sometimes had the wrong sign.", "The highest power factor is sought among the dopings of 10¹⁷ to 10²¹ per cm³ that give the coefficient the carriers' own sign, and leave the Fermi level within 0.5 eV of the gap.", "Doping only moves the Fermi level in the static crystal's bands, which is crude at 10²¹ per cm³. Phonon drag and polarons are left out, and whether the crystal can be so doped or so heated isn't calculated.", "The remaining notes are on the crystal's structure and ground state.", "The gap in r²SCAN is typically 20 to 30% too narrow, by our tests."], "caution": "Some of these results are doubtful; see the notes after them.", "values": {"net_doping_per_cm3": [1e+18, 1e+19, 1e+20, 1e+21], "seebeck_coefficient_microvolt_per_K": {"300 K": [-362, -175, -50, null], "600 K": [-452, -258, -96, null], "900 K": [-505, -309, -133, null]}, "seebeck_coefficient_with_scattering_by_density_of_states_microvolt_per_K": {"300 K": [-313, -136, -31, null], "600 K": [-403, -212, -64, null], "900 K": [-456, -261, -94, null]}, "conductivity_over_relaxation_time_1e18_per_ohm_m_s": {"300 K": [0.077, 0.77, 7.3, null], "600 K": [0.076, 0.75, 7.2, null], "900 K": [0.074, 0.74, 7.1, null]}, "fermi_level_above_the_conduction_band_bottom_eV": {"300 K": [-0.04, 0.03, 0.21, null], "600 K": [-0.14, -0.01, 0.2, null], "900 K": [-0.26, -0.07, 0.18, null]}, "conductivity_mass_in_electron_masses": {"300 K": [0.36, 0.37, 0.38, null], "600 K": [0.37, 0.37, 0.39, null], "900 K": [0.38, 0.38, 0.4, null]}, "seebeck_mass_in_electron_masses": {"300 K": [0.36, 0.36, 0.37, null], "600 K": [0.36, 0.36, 0.37, null], "900 K": [0.36, 0.37, 0.37, null]}, "highest_power_factor_over_relaxation_time_1e10_W_per_m_K2_s": {"300 K": 2.5, "600 K": 7.0, "900 K": 13}, "doping_at_that_power_factor_per_cm3": {"300 K": 2e+19, "600 K": 5e+19, "900 K": 1e+20}, "seebeck_coefficient_at_that_power_factor_microvolt_per_K": {"300 K": -130, "600 K": -132, "900 K": -135}, "gap_of_these_bands_eV": 6.53}, "structure": {"cell": {"a": 4.204}, "sites": [["Mg", "4a", 0, 0, 0], ["O", "4b", 0.5, 0.5, 0.5]], "relaxed_in": "r²SCAN", "starting_structure": "a measured one from the Crystallography Open Database"}, "ground_state": {"method": "r²SCAN", "program": "dft", "energy_above_hull_meV_per_atom": 0, "magnetic_order": "none"}, "notes_on_the_results": {"notes": ["The bands are r²SCAN's, corrected by a fit to HSE06's own levels at 68 k-points. Near the edges the fit misses a point that is left out of it by about 1 meV, on average.", "The bands have a gap of 6.53 eV, against a gap of 5.67 eV in r²SCAN with spin–orbit coupling.", "Within 0.3 eV of their bottom, the conduction bands have minima at Γ (one valley).", "A null Seebeck coefficient at one doping is where the Fermi level would lie over 0.5 eV beyond the gap, which wasn't calculated.", "The remaining notes are on the crystal's structure and ground state.", "Learned potentials relaxed some other structures of this formula and put them higher, and DFT didn't calculate them, so one may still be lower."]}, "run_times": {"this_property": ["r²SCAN+SOC single point with band energies, 4 runs (2 atoms, 8×8×8 k-mesh): from 2 s (bands at 11 k-points) to 5 s (bands at 49 k-points) on 4 vCPUs (AMD EPYC), summing to 12 s.", "Gaussian-process model of a hybrid's correction to the bands, 3 runs: 1 s each on 4 vCPUs (AMD EPYC), summing to 3 s.", "HSE06+SOC single point with band energies, 2 runs (2 atoms, 7×7×7 k-mesh, light settings): 19 s (bands at 20 k-points) and 33 s (bands at 28 k-points) on 16 vCPUs (AMD EPYC).", "BoltzTraP2, band interpolation and Boltzmann transport (2 atoms, 4 bands, 113 irreducible k-points): 8 s on 4 vCPUs (AMD EPYC).", "BoltzTraP2, band interpolation and search for valleys (2 atoms, 4 bands, 113 irreducible k-points): 5 s on 4 vCPUs (AMD EPYC).", "Together these used 16 vCPU-minutes."]}}